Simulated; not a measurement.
{"material": "amorphous SiO₂/largely crystalline HfO₂ with an oxide layer of 75% Ta and 25% Y", "family": "dipole layers between amorphous silica and largely crystalline hafnia", "design": {"dopant": "Ta", "codopant": "Y", "share": 25}, "added_cations_1e14_per_cm2": {"Ta": 5.44, "Y": 1.81}, "method": "Learned potentials made this structure. NEP89 quenched the two films, and PET-MAD relaxed them, and then, with every mass set to 25 u, melted the middle of the stack at 5000 K, held it at 3200 K for 4.5 ps, cooled it to 1400 K in 9 ps and then to 100 K, and relaxed it. r²SCAN at 500 eV (PAW, Γ point, dipole correction) then relaxed it for up to 12 steps, towards 0.12 eV/Å. Atoms tagged 0 stayed where the potentials put them, and those tagged 2 moved as one body. The undoped stacks' and crystalline oxides' values were calculated beforehand in the DFT code, with the same PAW files. A threshold shift is the vacuum step of a blank, which is the same stack with a layer of HfO₂, less this stack's.", "check_against_measurements": "This method missed its check: for six elements, differences between mean shifts were 0.32 V off, where 0.25 was allowed and predicting no change gives 0.44. That supports a large change's direction, and not its size. The other quantities are unchecked. Measured with Y alone, in other stacks: −0.14 V for 0.1 nm of its oxide, and −0.22 V for 0.7 nm (Zheng et al., IEEE Transactions on Electron Devices, 2022).", "limits": "There is no silicon channel, gate metal or fixed charge, and the layer was put at the interface by hand. The potentials have no explicit long-range electrostatics. PET-MAD's energies favour large dipoles more than r²SCAN's do, so it probably exaggerates differences between layers. The slab's free faces can set its gap. The melt's height is fixed by an assumed volume for each oxide, which the added thickness mostly repeats.", "note": "This is one small glass. Its step scatters from glass to glass by 0.6 to 1.2 V, depending on the layer, so only the mean of many is a prediction. A state's shares are as the DFT code divides it among the atoms, and another division would give other shares.", "zero_of_the_shifts": "The blank only adds HfO₂ to HfO₂, which should shift nothing, yet its vacuum step lies 0.26 ± 0.05 V from that of the stack with no layer, for an unknown cause. So the zero of these shifts is unsure by about that much, and those from the blank were mostly more negative than the measured ones. This layer's mean shift is negative from the blank and positive from the stack with no layer, so the calculation doesn't show which way it moves a threshold.", "threshold_shift_of_all_cells_V": {"mean": -0.207, "standard_error": 0.069, "cells": 126, "mean_from_the_stack_with_no_layer": 0.056}, "r2SCAN": {"vacuum_step_hafnia_less_silica_eV": -0.603, "slab_gap_eV": 3.854, "highest_filled_state_shares": {"Si": 0.0, "O": 0.94, "Hf": 0.06, "Y": 0.0, "Ta": 0.0}, "lowest_empty_state_shares": {"Si": 0.02, "O": 0.35, "Hf": 0.01, "Y": 0.0, "Ta": 0.63}, "threshold_shift_V": -0.923, "largest_force_left_eV_per_angstrom": 0.091, "dopants": {"Ta": {"effective_coordination_number": 4.62, "oxygen_bond_angstrom": 1.901, "share_of_its_oxygens_on_Si": 0.4, "share_of_its_oxygens_on_Hf": 0.4}, "Y": {"effective_coordination_number": 4.26, "oxygen_bond_angstrom": 2.191, "share_of_its_oxygens_on_Si": 0.67, "share_of_its_oxygens_on_Hf": 0.11}}, "Si_O_Si_bridges": 40, "oxygens_on_one_Si": 16, "O_O_bonds": 0}, "structure_from_the_learned_potentials": {"cell_angstrom": [10.5, 10.5, 30.0], "elements": "Si Si O O Si O Si O Si Si O O O O O O Si O O Si O O Si O O O O O Si O O O O Si O O Si Si O O Si O Si Si O O Si Si O O O O O O Si O O O O O O O Si O O Si O Si Si O O Si O O O Hf Hf O Hf Hf O Hf Hf O O O O O O Hf O O O O O O O O O Hf Hf O O O Hf Hf O O O Hf O O O O Hf O Hf O O Hf Hf O Hf Hf Hf Hf O O O O O Hf O Hf O O O O O Hf O O O Hf Y O O Ta Ta O Ta O Ta O O O O Ta O O O O O Ta Y O O O O O", "tags": "10101111000111100010000110110000000110011110001110101001110001100001000111221222111212212211122122212112111212222121112212112121112222112121112211111111111111111111111111", "positions_angstrom": [[8.257, 10.447, 14.039], [3.743, 7.962, 6.408], [9.463, 6.568, 13.005], [6.683, 7.696, 8.303], [9.944, 5.576, 11.792], [1.344, 7.944, 9.638], [4.335, 9.382, 12.123], [2.715, 5.626, 9.476], [7.82, 4.75, 7.461], [2.595, 2.684, 7.738], [5.491, 1.182, 6.574], [9.751, 2.435, 15.983], [4.332, 5.482, 12.817], [1.008, 3.809, 14.409], [5.334, 9.904, 10.905], [7.615, 5.301, 8.98], [2.109, 6.927, 8.718], [10.08, 1.79, 8.574], [6.124, 6.538, 10.794], [6.416, 6.373, 9.188], [4.412, 10.348, 8.537], [3.906, 3.559, 8.057], [4.159, 0.345, 7.0], [4.505, 10.281, 13.497], [4.943, 7.975, 12.584], [9.396, 4.462, 7.298], [8.153, 0.839, 12.759], [3.292, 3.174, 12.655], [6.806, 7.455, 6.691], [1.114, 6.364, 7.586], [6.284, 1.548, 9.071], [2.072, 2.208, 9.174], [2.573, 7.153, 5.556], [4.028, 4.717, 9.178], [5.128, 5.672, 8.525], [10.366, 2.308, 11.006], [10.226, 7.908, 9.826], [6.64, 1.864, 7.506], [7.368, 5.939, 6.436], [7.942, 8.846, 13.819], [1.202, 9.733, 11.467], [8.858, 4.418, 11.836], [0.824, 0.0, 14.495], [9.496, 8.738, 6.763], [3.752, 9.564, 6.108], [1.523, 3.654, 7.064], [0.791, 2.746, 15.632], [0.672, 1.675, 9.807], [4.58, 4.123, 10.533], [0.493, 5.216, 5.368], [9.804, 6.45, 10.385], [6.892, 3.44, 7.228], [1.215, 0.202, 10.198], [9.544, 8.254, 8.324], [1.056, 6.641, 5.994], [1.021, 5.147, 12.086], [10.291, 8.884, 11.159], [2.77, 9.221, 11.67], [3.296, 7.754, 7.973], [2.926, 1.389, 6.847], [8.011, 1.134, 7.108], [0.91, 10.415, 12.905], [4.527, 2.928, 11.608], [10.473, 7.84, 5.811], [5.292, 7.533, 6.076], [9.605, 1.288, 7.08], [10.063, 10.273, 6.698], [5.085, 0.586, 9.807], [0.107, 3.94, 6.36], [7.954, 8.522, 6.221], [10.096, 2.412, 5.972], [5.501, 6.497, 12.322], [2.433, 4.223, 19.078], [1.932, 6.373, 16.91], [1.893, 4.163, 22.815], [8.613, 0.662, 24.197], [3.156, 4.738, 17.198], [4.612, 7.667, 22.621], [3.366, 0.664, 24.206], [6.027, 2.413, 23.096], [3.829, 10.467, 16.522], [3.392, 9.912, 18.391], [8.859, 0.86, 16.858], [9.864, 4.166, 22.61], [1.254, 2.257, 21.017], [9.863, 0.665, 22.614], [4.662, 2.417, 24.573], [7.161, 1.398, 18.044], [4.612, 0.668, 22.618], [0.78, 5.914, 23.096], [1.543, 3.282, 16.971], [0.85, 9.497, 21.005], [10.043, 1.363, 18.48], [9.861, 7.665, 22.611], [1.892, 7.666, 22.816], [4.767, 0.561, 19.547], [9.91, 2.416, 24.571], [7.47, 9.415, 24.62], [7.47, 5.91, 24.625], [6.753, 0.562, 20.069], [6.027, 9.414, 23.098], [9.877, 7.11, 15.444], [10.075, 7.778, 19.632], [2.22, 2.414, 24.632], [8.335, 7.83, 20.494], [0.904, 2.806, 19.116], [6.258, 9.231, 20.99], [2.221, 9.414, 24.631], [8.506, 9.965, 19.982], [3.365, 7.664, 24.208], [7.142, 0.664, 22.805], [4.612, 4.171, 22.621], [1.892, 0.664, 22.818], [2.077, 0.865, 19.083], [0.779, 2.414, 23.1], [7.157, 4.268, 18.936], [10.462, 9.945, 19.137], [5.263, 5.827, 21.013], [9.911, 9.41, 24.571], [8.616, 7.66, 24.197], [8.216, 4.077, 20.669], [7.469, 2.411, 24.619], [3.058, 1.073, 20.899], [4.921, 7.709, 20.315], [0.778, 9.413, 23.099], [1.658, 7.717, 20.267], [7.142, 4.164, 22.806], [1.656, 8.816, 18.44], [6.974, 2.335, 20.933], [3.813, 2.803, 20.784], [7.139, 7.662, 22.813], [3.365, 4.164, 24.207], [9.911, 5.911, 24.568], [8.615, 4.161, 24.195], [3.324, 6.609, 19.674], [7.308, 0.385, 15.311], [4.662, 5.915, 24.582], [1.455, 1.332, 15.119], [2.219, 5.914, 24.627], [3.329, 4.806, 20.83], [6.949, 3.855, 16.024], [6.945, 7.427, 19.003], [4.664, 9.416, 24.577], [6.025, 5.912, 23.104], [5.474, 3.903, 14.373], [1.972, 6.576, 14.109], [5.812, 8.82, 15.97], [2.365, 4.721, 13.425], [8.216, 7.086, 14.318], [9.848, 3.821, 19.681], [6.429, 3.205, 17.637], [4.868, 6.028, 17.076], [5.176, 0.09, 15.253], [4.236, 1.6, 10.729], [3.344, 9.082, 20.507], [7.432, 6.721, 16.02], [9.513, 9.628, 17.375], [6.074, 7.408, 17.223], [4.786, 8.452, 18.352], [9.708, 0.002, 14.835], [1.461, 5.855, 21.112], [3.43, 4.475, 15.142], [5.195, 1.923, 15.246], [1.188, 7.367, 15.554], [8.274, 2.499, 11.432], [4.613, 3.376, 17.696], [1.493, 9.216, 15.233], [6.718, 6.163, 13.417], [5.96, 2.93, 12.369], [8.15, 5.965, 21.061]]}, "structure_after_r2SCAN": {"cell_angstrom": [10.5, 10.5, 30.0], "elements": "Si Si O O Si O Si O Si Si O O O O O O Si O O Si O O Si O O O O O Si O O O O Si O O Si Si O O Si O Si Si O O Si Si O O O O O O Si O O O O O O O Si O O Si O Si Si O O Si O O O Hf Hf O Hf Hf O Hf Hf O O O O O O Hf O O O O O O O O O Hf Hf O O O Hf Hf O O O Hf O O O O Hf O Hf O O Hf Hf O Hf Hf Hf Hf O O O O O Hf O Hf O O O O O Hf O O O Hf Y O O Ta Ta O Ta O Ta O O O O Ta O O O O O Ta Y O O O O O", "tags": "10101111000111100010000110110000000110011110001110101001110001100001000111221222111212212211122122212112111212222121112212112121112222112121112211111111111111111111111111", "positions_angstrom": [[8.184, 10.541, 13.766], [3.743, 7.962, 6.408], [9.353, 6.528, 12.967], [6.683, 7.696, 8.303], [9.842, 5.615, 11.709], [1.32, 7.895, 9.662], [4.322, 9.487, 12.061], [2.719, 5.622, 9.472], [7.82, 4.75, 7.461], [2.595, 2.684, 7.738], [5.491, 1.182, 6.574], [9.587, 2.761, 15.591], [4.22, 5.67, 12.596], [0.924, 4.047, 14.134], [5.366, 9.929, 10.861], [7.615, 5.301, 8.98], [2.109, 6.927, 8.718], [10.08, 1.79, 8.574], [6.122, 6.65, 10.765], [6.416, 6.373, 9.188], [4.412, 10.348, 8.537], [3.906, 3.559, 8.057], [4.159, 0.345, 7.0], [4.419, 10.536, 13.313], [4.963, 8.132, 12.616], [9.396, 4.462, 7.298], [8.048, 0.757, 12.377], [3.249, 3.302, 12.548], [6.806, 7.455, 6.691], [1.114, 6.364, 7.586], [6.284, 1.548, 9.071], [2.072, 2.208, 9.174], [2.573, 7.153, 5.556], [4.028, 4.717, 9.178], [5.128, 5.672, 8.525], [10.391, 2.258, 11.004], [10.2, 7.94, 9.83], [6.64, 1.864, 7.506], [7.368, 5.939, 6.436], [7.902, 8.922, 13.679], [1.23, 9.774, 11.369], [8.81, 4.412, 11.686], [0.762, 0.261, 14.282], [9.496, 8.738, 6.763], [3.752, 9.564, 6.108], [1.523, 3.654, 7.064], [0.653, 3.031, 15.366], [0.681, 1.651, 9.786], [4.662, 4.11, 10.481], [0.493, 5.216, 5.368], [9.644, 6.531, 10.347], [6.892, 3.44, 7.228], [1.19, 0.136, 10.02], [9.544, 8.254, 8.324], [1.056, 6.641, 5.994], [0.949, 5.281, 11.859], [10.308, 8.916, 11.163], [2.787, 9.239, 11.564], [3.296, 7.754, 7.973], [2.926, 1.389, 6.847], [8.011, 1.134, 7.108], [1.013, 10.641, 12.71], [4.504, 2.941, 11.573], [10.473, 7.84, 5.811], [5.292, 7.533, 6.076], [9.605, 1.288, 7.08], [10.063, 10.273, 6.698], [5.08, 0.606, 9.793], [0.107, 3.94, 6.36], [7.954, 8.522, 6.221], [10.096, 2.412, 5.972], [5.463, 6.648, 12.265], [2.222, 4.676, 18.813], [1.877, 6.751, 16.7], [1.652, 4.667, 22.516], [8.372, 1.166, 23.898], [3.015, 5.061, 16.959], [4.37, 8.172, 22.322], [3.125, 1.168, 23.907], [5.786, 2.918, 22.797], [3.657, 10.759, 16.22], [3.195, 10.357, 18.119], [8.663, 1.251, 16.53], [9.623, 4.671, 22.312], [1.028, 2.737, 20.717], [9.622, 1.169, 22.316], [4.421, 2.922, 24.274], [7.017, 1.786, 17.774], [4.371, 1.172, 22.32], [0.539, 6.418, 22.798], [1.348, 3.644, 16.706], [0.634, 10.01, 20.714], [9.865, 1.793, 18.126], [9.62, 8.17, 22.312], [1.651, 8.17, 22.517], [4.591, 1.026, 19.232], [9.669, 2.921, 24.272], [7.229, 9.919, 24.321], [7.228, 6.414, 24.326], [6.553, 1.03, 19.798], [5.786, 9.918, 22.8], [9.788, 7.318, 15.336], [9.87, 8.248, 19.384], [1.978, 2.919, 24.333], [8.162, 8.322, 20.3], [0.68, 3.252, 18.818], [6.028, 9.728, 20.717], [1.98, 9.919, 24.332], [8.307, 10.434, 19.716], [3.124, 8.169, 23.909], [6.901, 1.168, 22.506], [4.371, 4.676, 22.322], [1.651, 1.169, 22.519], [1.897, 1.346, 18.774], [0.538, 2.918, 22.801], [6.941, 4.732, 18.648], [10.243, 10.4, 18.834], [5.074, 6.311, 20.733], [9.67, 9.915, 24.272], [8.375, 8.165, 23.898], [7.988, 4.563, 20.382], [7.228, 2.916, 24.321], [2.832, 1.543, 20.608], [4.709, 8.186, 20.057], [0.537, 9.918, 22.8], [1.437, 8.204, 20.0], [6.901, 4.669, 22.507], [1.446, 9.275, 18.17], [6.752, 2.821, 20.631], [3.593, 3.272, 20.514], [6.898, 8.166, 22.514], [3.124, 4.668, 23.908], [9.67, 6.416, 24.269], [8.374, 4.666, 23.897], [3.098, 7.09, 19.465], [7.232, 0.647, 14.958], [4.421, 6.419, 24.284], [1.338, 1.596, 14.95], [1.978, 6.419, 24.328], [3.081, 5.279, 20.568], [6.876, 4.217, 15.813], [6.74, 7.9, 18.816], [4.423, 9.921, 24.278], [5.784, 6.416, 22.805], [5.396, 4.14, 14.208], [1.852, 6.792, 13.861], [5.757, 9.202, 15.813], [2.316, 4.935, 13.198], [8.143, 7.189, 14.265], [9.598, 4.234, 19.376], [6.266, 3.58, 17.399], [4.707, 6.376, 16.886], [5.085, 0.391, 15.059], [4.203, 1.609, 10.696], [3.133, 9.594, 20.217], [7.302, 7.02, 15.952], [9.274, 10.03, 17.094], [5.902, 7.767, 17.068], [4.549, 8.843, 18.077], [9.637, 0.245, 14.512], [1.198, 6.339, 20.82], [3.325, 4.741, 14.927], [5.19, 2.215, 15.232], [1.102, 7.625, 15.31], [8.262, 2.503, 11.21], [4.446, 3.728, 17.468], [1.398, 9.473, 15.034], [6.602, 6.221, 13.385], [5.915, 2.951, 12.357], [7.971, 6.445, 20.787]]}, "run_times": ["melt and quench of 2 cells with the learned potential PET-MAD, 64 runs (170 atoms): 2,291 to 6,774 s each on 4 vCPUs (AMD EPYC, Intel Xeon).", "r²SCAN relaxation, 128 runs (170 atoms): 118 to 1,296 s each on 16 vCPUs (AMD EPYC, Intel Xeon).", "HSE06 single point, 4 runs (170 atoms): 442 to 1,157 s each on 16 vCPUs (AMD EPYC)."]}